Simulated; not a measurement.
{"material": "P2₁3 CoSi(110) on Pm-3m NdHg(110)", "family": "joints between two conductors", "design": {"substrate": "NdHg", "film": "CoSi", "fit": 1}, "method": "One abrupt interface between two stoichiometric slabs in vacuum, at 0 K, with the film strained to the substrate. Indices are on the axes of each space group's standard setting. Each crystal was relaxed beforehand in r²SCAN+rVV10 in VASP. The learned potential PET-MAD ranked its faces and endings, and with D3 chose the arrangement, and but for magnetic metals and some other magnets set the film's thinning and inner displacements and each slab's far face, which DFT holds as they are. r²SCAN+rVV10 in our DFT code (PAW, 480 eV, dipole correction) relaxed up to 6 Å on each side of the interface, and the same atoms of each slab alone, for up to three pairs of endings. The values are those of the pair with the highest work of separation less the cost of its two cuts, which is the potential's less what the bare slabs gain in DFT.", "check_against_measurements": {"summary": "The works were compared with published values for 30 pairs. The 6 pairs of solid elements, whose values rest on estimated surface energies, were 0.27 J/m² off (root mean square), but the 24 of a metal on a carbide, nitride or boride, mostly measured as liquid drops and then raised by 28% (the median by which the solid metals' calculated surface energies exceed their liquids' measured surface tensions), were 1.3 J/m² too high on average, and their differences hardly beat predicting none (1.15 against 1.26 J/m²). The work functions of 41 faces, nearly all of elements, were 0.31 eV off, and 0.11 eV too low on average. Works between other compounds, and the distance, are unchecked. About a fifth of the library was added after this comparison: most of its magnets, ordered alloys and semimetals, every crystal of over 24 atoms, and those with Pr, Nd or a noble gas.", "properties": {"work of separation": {"bar": "missed, with an error in a change of 1.18 J/m², against a bar of 0.45 and 1.44 for predicting no change", "least_change_taken_as_resolved": "1.45 J/m²"}, "contact potential": {"bar": "missed, with an error in a change of 0.41 eV, against a bar of 0.30 and 0.82 for predicting no change", "least_change_taken_as_resolved": "0.45 eV"}}}, "warnings": ["The 4f electrons of Nd are held in the core, as for a trivalent atom, by pslibrary's PAW files with an added f projector that was set by agreement with VASP.", "Nothing tests how far the two crystals would react in time, or whether this interface could be grown. Other faces, endings or oxygen contents can give very different values."], "caution": "Some of these results are doubtful; see the notes after them.", "substrate": {"formula": "NdHg", "space_group": "Pm-3m", "lattice_lengths_A": [3.8, 3.8, 3.8], "face": "(110)", "cells_in_the_ending": 1, "outer_planes_before_relaxing": "NdHg, NdHg at 2.7 Å", "on_the_relaxed_bare_face": "each element's outermost atom lies at a depth of 0.0 Å for Nd and 0.0 Å for Hg", "bare_work_function_eV": 3.48}, "film": {"formula": "CoSi", "space_group": "P2_13", "lattice_lengths_A": [4.376, 4.376, 4.376], "face": "(110)", "cells_in_the_ending": 1, "outer_planes_before_relaxing": "Si, CoSi at 0.6 Å, Co₂ at 1.4 Å, CoSi at 2.1 Å", "on_the_relaxed_bare_face": "each element's outermost atom lies at a depth of 0.0 Å for Si and 0.6 Å for Co", "note": "The lattice lengths are the unstrained crystal's, and the bare levels the strained film's.", "bare_work_function_eV": 5.11}, "fit": "3 cells of CoSi(110) on 4 of NdHg(110), with [1-11] along [001], in 81.7 Å² and 136 atoms; the film is strained by +0.3% and +0.3% in the plane and +0.0% along its normal", "values": {"work_of_separation_J_per_m2": 2.52, "shortest_distance_across_A": 2.7, "contact_potential_eV": 1.63}, "standard_errors": {}, "definitions": {"work_of_separation_J_per_m2": "The energy to part the interface into two relaxed slabs, with the film still strained.", "shortest_distance_across_A": "The shortest distance between an atom of the substrate and one of the film.", "contact_potential_eV": "The film's work function less the substrate's, on the bare faces that join."}, "search": ["the learned potential PET-MAD, with D3's dispersion, relaxed 32 placings, and has a work of separation of 2.67 J/m² for this one", "NdHg ends, before relaxing and in one cell of its face, in NdHg, NdHg at 2.7 Å", "CoSi ends, before relaxing and in one cell of its face, in Si, CoSi at 0.6 Å, Co₂ at 1.4 Å, CoSi at 2.1 Å", "CoSi is chiral, and the search may have laid it in either hand", "the potential has no spin, and was given La in place of Nd"], "other_endings": [], "bonding": "shortest distance across 2.70 Å (Si–Hg, the film's atom first); contacts within 1.17 times their covalent radii and 0.7 Å of both atoms' shortest: Si–Hg 3.7 per nm² at 2.70–2.84 Å, Co–Nd 8.6 per nm² at 2.78–3.46 Å, Si–Nd 14.7 per nm² at 2.81–3.57 Å, Co–Hg 1.2 per nm² at 2.96 Å", "structure": {"cell_A": [[7.6, 0.0, 0.0], [0.0, 10.748, 0.0], [0.0, 0.0, 38.4]], "symbols": "Nd Hg Nd Hg Nd Hg Nd Hg Nd Hg Nd Hg Nd Hg Nd Hg Nd Hg Nd Hg Nd Hg Nd Hg Nd Hg Nd Hg Nd Hg Nd Hg Nd Hg Nd Hg Nd Hg Nd Hg Si Co Si Co Co Co Si Si Si Co Si Co Co Co Si Si Si Co Si Co Co Co Si Si Si Co Si Co Co Co Si Si Si Co Si Co Co Co Si Si Si Co Si Co Co Co Si Si Si Co Si Co Co Co Si Si Si Co Si Co Co Co Si Si Si Co Si Co Co Co Si Si Si Co Si Co Co Co Si Si Si Co Si Co Co Co Si Si Si Co Si Co Co Co Si Si", "substrate_atoms": 40, "positions_from_the_learned_potential_A": [[7.6, 10.73, 6.61], [1.9, 2.67, 6.86], [0.0, 2.68, 9.59], [1.91, 10.75, 9.31], [0.0, 0.0, 12.32], [1.9, 2.69, 12.32], [0.0, 2.44, 15.3], [2.15, 0.08, 15.06], [7.46, 10.51, 18.63], [2.28, 2.64, 18.31], [7.6, 5.36, 6.61], [1.9, 8.04, 6.86], [0.0, 8.06, 9.59], [1.91, 5.37, 9.31], [0.0, 5.37, 12.32], [1.9, 8.06, 12.32], [0.03, 8.4, 14.94], [1.6, 5.43, 15.13], [7.56, 4.86, 17.98], [1.6, 7.99, 17.65], [3.8, 10.73, 6.61], [5.7, 2.67, 6.86], [3.8, 2.68, 9.59], [5.71, 10.75, 9.31], [3.8, 0.0, 12.32], [5.7, 2.69, 12.32], [3.75, 3.07, 15.32], [5.48, 0.07, 15.02], [3.85, 10.35, 17.78], [5.52, 2.39, 17.85], [3.8, 5.36, 6.61], [5.7, 8.04, 6.86], [3.8, 8.06, 9.59], [5.71, 5.37, 9.31], [3.8, 5.37, 12.32], [5.7, 8.06, 12.32], [3.77, 7.79, 15.13], [5.95, 5.43, 15.12], [3.83, 6.07, 18.72], [6.02, 7.9, 17.5], [4.92, 6.77, 31.79], [0.7, 1.72, 31.22], [7.49, 3.83, 31.23], [0.74, 5.88, 30.58], [5.75, 5.07, 30.41], [1.78, 3.62, 29.66], [6.62, 7.19, 29.91], [7.54, 2.17, 29.15], [7.51, 4.87, 28.79], [5.75, 3.5, 28.19], [5.01, 5.63, 28.22], [5.76, 7.72, 27.54], [0.69, 3.25, 27.3], [6.84, 5.42, 26.66], [1.52, 5.42, 26.67], [5.0, 3.96, 26.1], [5.0, 6.65, 25.71], [0.7, 1.7, 25.14], [7.53, 3.85, 25.13], [0.69, 5.94, 24.5], [5.76, 5.04, 24.25], [1.78, 3.63, 23.61], [6.58, 7.22, 23.57], [7.55, 2.16, 23.02], [7.56, 4.85, 22.66], [5.78, 3.48, 22.13], [4.97, 5.67, 21.97], [5.78, 7.72, 21.37], [0.67, 3.26, 21.19], [6.83, 5.44, 20.6], [1.53, 5.39, 20.55], [5.15, 3.89, 20.04], [7.46, 10.35, 31.79], [3.23, 5.3, 31.22], [2.42, 7.42, 31.23], [3.27, 9.46, 30.58], [0.69, 8.65, 30.41], [4.31, 7.21, 29.66], [1.56, 0.03, 29.91], [2.47, 5.75, 29.15], [2.44, 8.45, 28.79], [0.69, 7.08, 28.19], [7.54, 9.22, 28.22], [0.69, 0.56, 27.54], [3.23, 6.83, 27.3], [1.77, 9.0, 26.66], [4.05, 9.0, 26.67], [7.53, 7.54, 26.1], [7.54, 10.23, 25.71], [3.23, 5.28, 25.14], [2.47, 7.44, 25.12], [3.23, 9.52, 24.49], [0.69, 8.61, 24.25], [4.32, 7.21, 23.61], [1.51, 0.04, 23.61], [2.48, 5.74, 23.04], [2.45, 8.47, 22.63], [0.69, 7.09, 22.09], [7.5, 9.24, 21.89], [0.67, 0.57, 21.46], [3.18, 6.84, 21.27], [1.79, 8.98, 20.48], [4.08, 8.95, 20.5], [7.57, 7.49, 19.92], [2.39, 3.18, 31.79], [5.76, 8.89, 31.22], [4.95, 0.25, 31.23], [5.8, 2.29, 30.58], [3.22, 1.49, 30.41], [6.84, 0.04, 29.66], [4.09, 3.61, 29.91], [5.0, 9.33, 29.15], [4.98, 1.29, 28.79], [3.22, 10.66, 28.19], [2.48, 2.05, 28.22], [3.23, 4.14, 27.54], [5.76, 10.41, 27.3], [4.3, 1.83, 26.66], [6.59, 1.83, 26.67], [2.46, 0.38, 26.1], [2.47, 3.06, 25.71], [5.76, 8.87, 25.13], [5.0, 0.26, 25.12], [5.76, 2.35, 24.49], [3.23, 1.45, 24.25], [6.83, 0.03, 23.6], [4.05, 3.64, 23.6], [5.01, 9.31, 22.99], [5.0, 1.26, 22.64], [3.21, 10.65, 22.11], [2.46, 2.09, 21.99], [3.27, 4.15, 21.4], [5.7, 10.43, 21.17], [4.3, 1.81, 20.54], [6.58, 1.85, 20.58], [2.4, 0.47, 20.07]], "relaxed_positions_A": [[7.6, 10.73, 6.61], [1.9, 2.67, 6.86], [0.0, 2.68, 9.59], [1.91, 10.75, 9.31], [0.0, 0.0, 12.32], [1.9, 2.69, 12.32], [0.01, 2.36, 15.2], [2.14, 0.01, 15.01], [7.59, 10.6, 18.44], [2.34, 2.74, 18.13], [7.6, 5.36, 6.61], [1.9, 8.04, 6.86], [0.0, 8.06, 9.59], [1.91, 5.37, 9.31], [0.0, 5.37, 12.32], [1.9, 8.06, 12.32], [-0.02, 8.34, 14.96], [1.64, 5.38, 15.01], [7.58, 4.95, 17.82], [1.67, 8.05, 17.54], [3.8, 10.73, 6.61], [5.7, 2.67, 6.86], [3.8, 2.68, 9.59], [5.71, 10.75, 9.31], [3.8, 0.0, 12.32], [5.7, 2.69, 12.32], [3.75, 3.02, 15.23], [5.49, -0.01, 14.92], [3.91, 10.44, 17.7], [5.6, 2.4, 17.68], [3.8, 5.36, 6.61], [5.7, 8.04, 6.86], [3.8, 8.06, 9.59], [5.71, 5.37, 9.31], [3.8, 5.37, 12.32], [5.7, 8.06, 12.32], [3.78, 7.74, 15.14], [5.93, 5.38, 15.04], [3.78, 6.0, 18.54], [5.98, 7.96, 17.54], [4.94, 6.79, 31.67], [0.71, 1.74, 31.09], [7.5, 3.85, 31.11], [0.75, 5.9, 30.46], [5.77, 5.09, 30.29], [1.79, 3.64, 29.53], [6.64, 7.21, 29.78], [7.55, 2.19, 29.03], [7.52, 4.89, 28.67], [5.77, 3.52, 28.07], [5.02, 5.65, 28.09], [5.78, 7.74, 27.42], [0.71, 3.27, 27.18], [6.85, 5.44, 26.53], [1.53, 5.44, 26.55], [5.01, 3.98, 25.98], [5.02, 6.67, 25.59], [0.71, 1.71, 25.01], [7.54, 3.87, 24.99], [0.71, 5.96, 24.36], [5.78, 5.06, 24.1], [1.79, 3.65, 23.46], [6.6, 7.23, 23.43], [7.56, 2.18, 22.89], [7.58, 4.87, 22.51], [5.81, 3.5, 21.98], [4.98, 5.69, 21.83], [5.82, 7.72, 21.19], [0.66, 3.26, 21.03], [6.83, 5.46, 20.45], [1.54, 5.38, 20.4], [5.19, 3.91, 19.88], [7.47, 10.37, 31.67], [3.25, 5.32, 31.09], [2.44, 7.44, 31.11], [3.29, 9.48, 30.46], [0.7, 8.67, 30.29], [4.32, 7.23, 29.53], [1.57, 0.05, 29.78], [2.49, 5.77, 29.03], [2.46, 8.48, 28.67], [0.7, 7.1, 28.07], [7.56, 9.24, 28.09], [0.71, 0.58, 27.42], [3.24, 6.85, 27.18], [1.79, 9.02, 26.53], [4.07, 9.02, 26.55], [7.55, 7.56, 25.98], [7.55, 10.25, 25.59], [3.25, 5.29, 25.01], [2.48, 7.46, 24.99], [3.25, 9.54, 24.37], [0.7, 8.64, 24.1], [4.33, 7.24, 23.47], [1.52, 0.06, 23.47], [2.5, 5.75, 22.91], [2.47, 8.49, 22.49], [0.72, 7.11, 21.94], [7.51, 9.26, 21.75], [0.68, 0.59, 21.3], [3.18, 6.84, 21.12], [1.84, 9.03, 20.33], [4.09, 8.91, 20.37], [7.67, 7.52, 19.78], [2.4, 3.21, 31.67], [5.78, 8.91, 31.09], [4.97, 0.27, 31.11], [5.82, 2.31, 30.46], [3.24, 1.51, 30.29], [6.86, 0.06, 29.53], [4.11, 3.63, 29.78], [5.02, 9.35, 29.03], [4.99, 1.31, 28.67], [3.24, 10.68, 28.07], [2.49, 2.07, 28.09], [3.24, 4.16, 27.42], [5.78, 10.44, 27.18], [4.32, 1.86, 26.53], [6.6, 1.85, 26.55], [2.48, 0.4, 25.98], [2.49, 3.09, 25.59], [5.78, 8.88, 24.99], [5.01, 0.29, 24.99], [5.77, 2.38, 24.36], [3.24, 1.48, 24.1], [6.84, 0.04, 23.44], [4.07, 3.65, 23.46], [5.03, 9.33, 22.86], [5.0, 1.28, 22.49], [3.22, 10.67, 21.95], [2.48, 2.12, 21.86], [3.3, 4.17, 21.23], [5.69, 10.42, 21.0], [4.29, 1.85, 20.38], [6.58, 1.82, 20.43], [2.41, 0.53, 19.93]], "largest_force_eV_per_A": 0.043}, "notes_on_the_results": {"warnings": ["In the joined cell, through much of the slab of NdHg, some distances between neighbours have changed by about 0.4 Å beyond any strain, so it may no longer have the structure that is named."]}, "run_times": ["structure search with the learned potential PET-MAD and D3 (136 atoms): 132 s on 16 vCPUs (Intel Xeon).", "r²SCAN+rVV10 relaxation of a slab in our DFT code, 3 runs (40 to 136 atoms): 147 to 407 s each on 16 vCPUs (Intel Xeon).", "r²SCAN+rVV10 single point of a slab in our DFT code, 3 runs (40 to 136 atoms): 80 to 429 s each on 16 vCPUs (Intel Xeon)."]}